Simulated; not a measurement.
{"material": "amorphous ZnSnO₃", "defect": "Cl in place of O", "method": "These results are calculated by density functional theory, in the hybrid HSE06 unless a key names another functional. The film is modelled by 6 periodic cells, with no surface, which were chosen from 8 for a low energy and a wide gap. First the learned potential PET-MAD-S 1.6 quenched them from the melt at about 60 K/ps, with springs to keep hot anions from pairing. r²SCAN then aged each by keeping whichever of over 100 local disturbances lowered it, and r²SCAN+rVV10 relaxed it to zero stress. Plain r²SCAN then relaxed its atoms once more. Each site is a random O atom of a cell. The film only relaxes about the defect, and isn't melted or annealed with it, so an impurity that was there during growth may be bonded otherwise. Our plane-wave PAW DFT code relaxed each charge at fixed volume and spin, first in r²SCAN (500 eV) from distorted starts and from the neighbouring charges' structures, and then in HSE06 (450 eV) from the best of those, at the k-point (¼, ¼, ¼), with Γ too for the band edges. Spin–orbit coupling and zero-point motion are left out. Charged cells have Kumagai and Oba's correction, and vertical levels that of Gake et al., both in our own code, with the film's dielectric constants from perturbation theory in r²SCAN, at Γ in one to three of its cells.", "known_error": "In our tests, mostly on vacancies, H and main-group guests in oxides and nitrides, a site's thermodynamic level in HSE06 moved by 0.05 eV in VASP at the same structures (root mean square), by 0.2 in a cell four times as large, and by 0.2 with 60% more starts, which moved a mean of six sites by 0.1. Most hardly moved, and a few by 1 eV or more. Those starts moved HSE06's vertical levels by 0.4 eV, and formation energies in both HSE06 and r²SCAN by 0.2, apart from two sites in Si₃N₄. Where we compared them, HSE06's gaps of such cells lay from about 1.5 eV under measured ones (SiO₂ and AlN) to about 1 over (Nb₂O₅), so whether a level near an edge is in a real film's gap isn't settled.", "check_against_measurements": "In HSE06, eleven vertical levels in amorphous oxides were 0.9 eV from measured absorption, photoemission and detrapping energies (root mean square), which misses our bar of 0.6, though an absorption also has the attraction that these leave out. The error in a change was 1.2 eV, against 2.1 for predicting none. HSE06's thermodynamic levels in two silicate glasses failed against redox potentials in melts: under 80% of pairs were in order, and changes were worse than predicting none. A melt compensates each charge and these cells don't, and the errors follow the defect's charge, by about 1 eV for each unit.", "definitions": "A level is the Fermi level at which two relaxed charges are equal in energy, whatever barrier lies between them. A vertical level keeps the atoms of its first charge, and has no attraction between electron and hole. Each method's edges are its own highest filled and lowest empty levels of the same cell with nothing added. They can be tail states, and they and the film's own traps can lie on the miscoordinated atoms that a fast quench leaves. U is the level at which a charge gains an electron less that at which it loses one. It is given only at sites where every carrier is on or beside the defect, so its mean needn't be the difference of the mean levels. A carrier counts as spread if under about half of it lies in a sphere of 15 atoms' volume. So small a cell can't hold a shallow, hydrogen-like state. A state with no unpaired electron is spin-restricted. Each method has its own state of each charge, which is the lowest that it found, except that one with a spread carrier has to be 0.7 eV lower to count, and one with a carrier trapped elsewhere 0.5 eV. Charges that weren't tried can be lower, as the film itself can trap further carriers. A bond is any contact within 0.45 Å of the covalent radii's sum that no third atom bridges at over 80°. Formation energies have the Fermi level at the method's own valence edge, and exchange atoms with Cl₂ molecules and O₂ molecules. They leave out what the glass itself gained, where undoing the defect shows a gain. An atom's spin or share is that in its Voronoi cell.", "charges_tried": ["+1", "0", "−1"], "site": "5 of 6", "place_angstrom": [3.77, 7.46, 5.21], "bonds_of_the_O_that_was_there_in_r2scan": "Sn at 1.98, Zn at 2.03, Sn at 2.07 Å", "the_host_cells_atoms_by_number_of_bonds_in_r2scan": {"O": {"3": 44, "4": 19}, "Sn": {"5": 6, "6": 15}, "Zn": {"3": 1, "4": 15, "5": 5}}, "structure_before_relaxing_made_from_the_r2scan_host": {"lattice_angstrom": [[10.829, -0.054, -0.116], [-0.051, 10.991, 0.168], [-0.115, 0.17, 10.831]], "positions_angstrom": {"O1": [5.59, 1.34, 6.99], "O2": [10.02, 7.13, 3.83], "O3": [5.53, 1.42, 10.45], "O4": [0.97, 8.15, 5.74], "O5": [3.1, 6.61, 8.19], "O6": [7.96, 2.64, 5.92], "O7": [8.58, 5.85, 9.74], "O8": [3.0, 1.12, 8.79], "O9": [9.78, 3.94, 2.46], "O10": [4.75, 8.95, 3.37], "O11": [2.29, 5.01, 5.63], "O12": [2.45, 0.02, 1.31], "O13": [3.14, 5.42, 10.56], "O14": [0.18, 4.65, 10.52], "O15": [4.3, 9.68, 7.27], "O16": [6.32, 9.38, 0.71], "O17": [3.99, 10.98, 5.03], "O18": [1.65, 11.0, 6.86], "O19": [8.86, 8.48, 10.56], "O20": [10.04, 9.82, 4.89], "O21": [0.06, 1.63, 1.02], "O22": [8.53, 11.06, 10.57], "O23": [6.7, 10.26, 5.08], "O24": [7.37, 0.75, 2.51], "O25": [5.36, 3.75, 1.13], "O26": [0.18, 2.15, 6.53], "O27": [10.34, 6.23, 1.42], "O28": [4.1, 4.98, 3.24], "O29": [10.47, 1.85, 9.08], "O30": [9.43, 8.11, 7.89], "O31": [7.02, 9.9, 8.58], "O32": [8.67, 6.55, 5.96], "O33": [-0.08, 9.27, 1.86], "O34": [9.08, 0.14, 7.23], "O35": [9.76, 4.13, 7.56], "O36": [1.73, 3.93, 8.41], "O37": [1.72, 7.09, 3.13], "O38": [7.68, 6.02, 1.39], "O39": [1.74, 1.89, 4.02], "O40": [0.34, 10.25, 9.75], "O41": [8.08, 3.14, 0.38], "O42": [8.03, 9.15, 2.89], "O43": [6.97, 3.7, 3.3], "O44": [9.81, 1.39, 3.95], "O45": [5.64, 7.29, 9.68], "O46": [4.26, 2.4, 3.42], "O47": [1.15, 7.55, 10.08], "O48": [1.65, 4.16, 2.46], "O49": [5.39, 4.43, 5.74], "O50": [2.81, 2.67, 11.07], "O51": [6.69, 6.54, 3.9], "O52": [7.55, 2.42, 8.59], "O53": [7.12, 5.17, 7.52], "O54": [5.1, 3.88, 8.73], "O55": [4.78, 6.73, 1.62], "O56": [3.26, 2.58, 6.41], "O57": [4.83, 0.5, 1.97], "O58": [1.57, 10.34, 3.98], "O59": [0.53, 6.11, 7.54], "O60": [10.59, 4.4, 4.78], "O61": [3.67, 9.74, 10.33], "O62": [6.07, 7.85, 6.53], "Sn63": [9.12, 9.78, 8.98], "Sn64": [6.37, 3.23, 7.13], "Sn65": [3.69, 0.75, 10.75], "Sn66": [3.3, 4.15, 1.37], "Sn67": [0.3, 5.53, 3.24], "Sn68": [3.69, 3.75, 4.83], "Sn69": [9.11, 6.01, 7.84], "Sn70": [0.68, 4.13, 6.64], "Sn71": [3.1, 0.59, 3.19], "Sn72": [9.31, 4.73, 0.6], "Sn73": [6.05, 5.35, 2.4], "Sn74": [2.3, 6.93, 6.41], "Sn75": [0.51, 0.6, 5.14], "Sn76": [6.04, 2.21, 2.37], "Sn77": [6.69, 6.14, 5.83], "Sn78": [0.55, 8.67, 3.74], "Sn79": [3.68, 0.59, 6.79], "Sn80": [4.95, 9.14, 5.39], "Sn81": [1.51, 5.75, 9.39], "Sn82": [6.21, 10.0, 2.59], "Sn83": [9.23, 2.17, 7.5], "Zn84": [6.58, 10.94, 10.15], "Zn85": [8.8, 9.61, 1.2], "Zn86": [7.02, 11.01, 6.89], "Zn87": [3.4, 3.05, 8.45], "Zn88": [4.63, 5.74, 9.18], "Zn89": [8.48, 10.83, 4.2], "Zn90": [3.67, 7.14, 3.21], "Zn91": [6.38, 3.17, 10.1], "Zn92": [0.3, 2.49, 2.72], "Zn93": [9.81, 8.19, 5.99], "Zn94": [5.59, 8.6, 8.3], "Zn95": [10.76, 7.73, 0.39], "Zn96": [8.34, 7.21, 2.96], "Zn97": [9.13, 1.87, 10.69], "Zn98": [0.98, 0.76, 8.34], "Zn99": [8.88, 3.23, 4.21], "Zn100": [0.57, 10.82, 0.89], "Zn101": [7.39, 7.23, 10.49], "Zn102": [1.99, 9.17, 9.72], "Zn103": [4.83, 8.13, 0.33], "Zn104": [0.9, 2.86, 10.41], "Cl105": [3.77, 7.46, 5.21]}}, "gap_in_hse06_ev": 2.44, "gap_in_r2scan_ev": 1.25, "levels": [{"charges": "+1/0", "above_valence_edge_in_hse06_ev": 3.03, "below_conduction_edge_in_hse06_ev": -0.59, "above_valence_edge_in_r2scan_ev": 1.92, "notes_on_hse06": ["Here it lies above the conduction edge, so charge 0 is at best metastable.", "Here a carrier lies mainly on the film's atoms beyond the defect's first neighbours at charge 0, in a trap that the film has anyway or that the defect made."]}, {"charges": "0/−1", "above_valence_edge_in_hse06_ev": 1.93, "below_conduction_edge_in_hse06_ev": 0.5, "above_valence_edge_in_r2scan_ev": 1.15, "notes_on_hse06": ["Here neither charge is the lowest anywhere in the gap.", "Here a carrier lies mainly on the film's atoms beyond the defect's first neighbours at charge 0, in a trap that the film has anyway or that the defect made."]}, {"charges": "+1/−1", "above_valence_edge_in_hse06_ev": 2.48, "below_conduction_edge_in_hse06_ev": -0.04, "above_valence_edge_in_r2scan_ev": 1.53, "notes_on_hse06": ["Here it lies above the conduction edge, so charge −1 is at best metastable."]}], "states_in_hse06": [{"charge": "+1", "unpaired_electrons": 0, "lowest_of_the_charges_tried_at_fermi_levels": "throughout the gap", "formation_energy_in_hse06_ev": 0.0, "formation_energy_in_r2scan_ev": 0.79, "correction_included_in_hse06_ev": 0.17, "bonds_of_the_added_Cl": "Sn at 2.39, Zn at 2.48, Sn at 2.61 Å", "unpaired_electrons_tried_in_either_method": [0], "starts": {"HSE06": 1, "r²SCAN": 7}, "largest_force_ev_per_angstrom": 0.014, "relaxed_positions_of_atoms_that_moved_over_0.15_angstrom": {"O3": [5.6, 1.52, 10.58], "O5": [3.0, 6.63, 8.33], "O10": [4.87, 9.03, 3.44], "O13": [3.08, 5.34, 10.71], "O15": [4.41, 9.75, 7.16], "O16": [6.28, 9.47, 0.58], "O17": [4.1, 11.2, 5.0], "O23": [6.88, 10.54, 5.11], "O24": [7.56, 0.64, 2.22], "O41": [7.97, 3.03, 0.44], "O43": [6.9, 3.56, 3.17], "O46": [3.9, 2.63, 3.12], "O51": [6.8, 6.41, 3.85], "O55": [4.95, 6.86, 1.55], "O57": [4.94, 0.63, 2.05], "O59": [0.44, 6.09, 7.68], "O62": [6.28, 8.02, 6.36], "Sn66": [3.31, 3.94, 1.5], "Sn74": [2.05, 6.84, 6.64], "Sn76": [6.39, 2.19, 1.83], "Sn80": [5.23, 9.47, 5.34], "Sn81": [1.46, 5.69, 9.55], "Sn82": [6.23, 10.04, 2.44], "Zn86": [7.11, 11.18, 6.94], "Zn88": [4.53, 5.75, 9.32], "Zn90": [3.55, 7.11, 2.78], "Zn91": [6.38, 3.29, 9.94], "Zn94": [5.7, 8.61, 8.17], "Zn103": [4.87, 8.19, 0.18], "Cl105": [3.94, 7.19, 5.23]}}, {"charge": "0", "unpaired_electrons": 1, "carriers": "some trapped elsewhere in the film", "formation_energy_in_hse06_ev": 3.02, "formation_energy_in_r2scan_ev": 2.71, "bonds_of_the_added_Cl": "Zn at 2.50, Sn at 2.57, Sn at 2.58 Å", "shortest_new_or_shortened_unbridged_contacts_between_the_films_cations": ["Sn74–Zn102 at 2.86 Å"], "atoms_with_most_spin": [{"atom": "Sn74", "spin": 0.35, "from_the_added_atom_angstrom": 2.6, "bonds": "O at 1.92, O at 2.01, O at 2.13, Cl at 2.58, Zn at 2.86 Å"}, {"atom": "O5", "spin": 0.15, "from_the_added_atom_angstrom": 3.1, "bonds": "Zn at 1.98, Sn at 2.01, Sn at 2.12 Å"}, {"atom": "O4", "spin": 0.14, "from_the_added_atom_angstrom": 3.0, "bonds": "Sn at 1.92, Zn at 2.02, Sn at 2.08 Å"}, {"atom": "Zn102", "spin": 0.12, "from_the_added_atom_angstrom": 5.0, "bonds": "O at 1.89, O at 1.89, O at 1.97, Sn at 2.86 Å"}], "unpaired_electrons_tried_in_either_method": [1], "starts": {"HSE06": 4, "r²SCAN": 12}, "largest_force_ev_per_angstrom": 0.033, "relaxed_positions_of_atoms_that_moved_over_0.15_angstrom": {"O3": [5.6, 1.48, 10.61], "O4": [0.78, 7.99, 5.7], "O5": [3.01, 6.45, 8.35], "O11": [2.19, 4.87, 5.46], "O13": [3.08, 5.28, 10.75], "O17": [4.07, 11.11, 5.03], "O23": [6.82, 10.41, 5.11], "O24": [7.53, 0.61, 2.27], "O41": [7.97, 3.01, 0.45], "O43": [6.9, 3.54, 3.18], "O46": [3.91, 2.58, 3.15], "O47": [1.19, 7.49, 10.23], "O51": [6.75, 6.38, 3.88], "O55": [4.92, 6.83, 1.59], "O57": [4.93, 0.57, 2.08], "O58": [1.67, 10.26, 4.07], "O59": [0.45, 6.19, 7.76], "O62": [6.19, 7.93, 6.4], "Sn66": [3.3, 3.91, 1.54], "Sn74": [1.87, 7.69, 7.25], "Sn76": [6.39, 2.17, 1.85], "Sn80": [5.13, 9.34, 5.37], "Sn81": [1.48, 5.64, 9.57], "Zn86": [7.12, 11.12, 6.92], "Zn88": [4.54, 5.71, 9.36], "Zn90": [3.58, 7.1, 2.93], "Zn91": [6.39, 3.25, 9.95], "Zn93": [9.64, 8.24, 5.92], "Zn94": [5.71, 8.57, 8.21], "Cl105": [3.64, 7.25, 5.43]}}, {"charge": "−1", "unpaired_electrons": 0, "carriers": "on or beside the defect", "formation_energy_in_hse06_ev": 4.96, "formation_energy_in_r2scan_ev": 3.86, "correction_included_in_hse06_ev": 0.03, "bonds_of_the_added_Cl": "Zn at 2.48, Sn at 2.55, Sn at 2.69 Å", "shortest_new_or_shortened_unbridged_contacts_between_the_films_cations": ["Sn74–Zn102 at 2.56 Å"], "unpaired_electrons_tried_in_either_method": [0, 2], "starts": {"HSE06": 1, "r²SCAN": 30}, "largest_force_ev_per_angstrom": 0.013, "relaxed_positions_of_atoms_that_moved_over_0.15_angstrom": {"O3": [5.6, 1.47, 10.61], "O4": [0.81, 7.91, 5.69], "O5": [2.99, 6.33, 8.28], "O11": [2.17, 4.86, 5.43], "O13": [3.1, 5.25, 10.75], "O15": [4.44, 9.75, 7.23], "O17": [4.09, 11.13, 5.04], "O23": [6.83, 10.41, 5.12], "O24": [7.54, 0.61, 2.27], "O41": [7.97, 3.01, 0.46], "O43": [6.9, 3.55, 3.19], "O46": [3.91, 2.59, 3.15], "O47": [1.3, 7.48, 10.36], "O51": [6.75, 6.39, 3.88], "O55": [4.92, 6.84, 1.6], "O57": [4.94, 0.59, 2.1], "O58": [1.69, 10.26, 4.09], "O59": [0.41, 6.2, 7.81], "O60": [10.44, 4.48, 4.8], "O62": [6.21, 7.94, 6.41], "Sn66": [3.3, 3.91, 1.53], "Sn74": [1.86, 7.85, 7.35], "Sn76": [6.4, 2.17, 1.85], "Sn80": [5.14, 9.34, 5.37], "Sn81": [1.5, 5.66, 9.56], "Zn86": [7.12, 11.11, 6.94], "Zn88": [4.52, 5.73, 9.29], "Zn90": [3.58, 7.11, 2.96], "Zn91": [6.39, 3.25, 9.96], "Zn94": [5.72, 8.57, 8.22], "Zn102": [1.96, 9.12, 9.57], "Cl105": [3.66, 7.27, 5.43]}}]}